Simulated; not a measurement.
{"layers_of": "acac", "formula": "C5H7O2", "series": "Only the coverage changes.", "abbreviations": {"acac": "acetylacetonate, C5H7O2"}, "face": "Ni₂Al₃(10-11)", "about": "Part of a network of reactions for the thermal atomic layer deposition of Ni2Al3 on itself. The slab was cut from the crystal at rev-vdW-DF2's lattice (a = 4.023, c = 4.895 Å), and is 8.5 Å thick, with its lowest 56% of atoms held and Al outermost. In rev-vdW-DF2 it had the lowest surface energy of 27 endings of 9 low-index faces that aren't polar, each in its smallest cell, at chemical potentials midway between those of the film's equilibria with its two neighbouring solids. In rev-vdW-DF2's tests of this slab with Cl, CO and an adatom, a finer k-mesh than the energies' moved an energy of adsorption by up to 0.01 eV (0.9%), a wider cell (where the site was the same) by 0.01 eV (0.9%), and more held layers by 0.04 eV (2.9%), where the percentages are of those energies' mean size.", "method": "Plane-wave PAW DFT in our DFT code. rev-vdW-DF2 made the structures and vibrations, from starts that learned potentials proposed, and r²SCAN+rVV10, optB88-vdW and RPBE are single points on those structures. optB88-vdW is close kin to rev-vdW-DF2, so their agreement shows little. RPBE has no dispersion, so it binds large fragments too weakly, to the slab and to each other. A star marks what is adsorbed. Energies are electronic, with no zero-point energy unless they say so. PET-MAD ran with D3 dispersion. The slab is Al60Ni30, with its lowest 50 atoms held, in a cell of 1.21 nm² by 30 Å, with a dipole correction. Its k-mesh is 2×2 shifted for structures and 3×3 for energies, which are extrapolated from a Gaussian smearing of 0.2 eV. Each energy had a search for lower electronic states. rev-vdW-DF2's also tested for a magnet, and the other methods have spin only where it found one. Each layer is the lowest that was found with every copy whole and touching the slab, and with no atom of the slab over about 1.8 Å from its site. It has to repeat with the cell, so an order that doesn't fit is missed. Copies may not come within bonding distance, of about 1.25 single bonds, except by metal, Si or B atoms, or as bare P. Nothing here tests a layer against breaking up, or against a compound of the film. The cell holds only a few copies, and some counts can't pack evenly in it. So where the binding jumps, and by how much, depends on the cell as well as on the ligand. ", "known_errors": ["Against 9 binding energies of H, O and small molecules on Ru, Rh and Ir, derived from measurements, the mean absolute error was 0.33 eV (29% of the mean size) in rev-vdW-DF2, 0.49 (43%) in r²SCAN+rVV10, 0.33 (29%) in optB88-vdW and 0.29 (25%) in RPBE. In rev-vdW-DF2, all of them were too strong. RPBE's error is mostly that of NH₃ and two alkanes, which it binds too weakly or not at all. In rev-vdW-DF2, 7 differences between them of over 0.2 eV (0.61 on average) were 25% off, and 100% had the right sign. So rev-vdW-DF2 missed our pass mark (0.2 eV and 25%, with differences under 50% off and 85% right in sign). Trends between faces are barely tested. No measured case had a halogen, a precursor or a large ligand, or was on Mo or a compound.", "Against the 7 densest layers seen in vacuum on Ru and Rh, the mean absolute error was 0.10 of a layer (17% of the mean size) in rev-vdW-DF2, 0.14 (23%) in r²SCAN+rVV10, 0.10 (17%) in optB88-vdW and 0.08 (14%) in RPBE. Ours end where one more molecule binds by under 30 kT, partly at assumed temperatures, and Cl's and Br's were 56% and 31% too dense in rev-vdW-DF2, though slow sticking may limit the measured ones. Against 2 measured falls of binding with coverage on Ru, the mean absolute error was 0.18 eV (41% of the mean size) in rev-vdW-DF2, 0.15 (34%) in r²SCAN+rVV10, 0.18 (40%) in optB88-vdW and 0.07 (16%) in RPBE. So rev-vdW-DF2 met our pass mark (20% in the layers, and 0.2 eV and 50% in the falls). No measured case was of a large ligand, or on Mo or a compound.", "For 42 random fragments and faces, a search twice as long from another seed differed by 0.010 eV a copy on average over 216 counts (4% of their mean change with coverage), and 0.24 at worst, where no atom of the slab had moved by over 0.8 Å. Where one had, it was 0.037 eV a copy on average over 69 counts (11% of their mean change with coverage), and 0.23 at worst.", "In 54 random cases with no spin in the narrower cells, VASP's r²SCAN+rVV10 gave the changes in a copy's mean energy with coverage within 0.011 eV of this program's on average (2.4% of their mean size), and 0.05 eV at worst."], "search": "At each count the learned potential PET-MAD began 48 to 112 relaxations, of ordered and random arrangements and of changes to the lowest. Another learned potential also ranked the lowest, with short anneals. DFT relaxed up to 4 of each count, and a lower one may exist.", "reaction": "5 CH4(g) + 2 H2O(g) → acac* + 8.5 H2(g)", "how_to_read": "A further copy's energy is the mean for those added since the row before. Structures have z from the clean slab's highest atom, and leave out H. Distances between copies leave out H.", "clean_face_in_rev-vdW-DF2": {"sides_Å": [[11.72, 0.0], [-5.55, 10.32]], "repeats_of_its_smallest_cell": 5, "work_function_eV": 3.87, "highest_atoms_Å": "Ni -1.27 9.65 -1.27; Ni 0.83 1.39 -1.27; Ni 2.19 7.58 -1.27; Ni 5.64 5.52 -1.28; Ni 9.09 3.45 -1.27; Ni 6.43 2.92 -1.21; Ni 2.98 4.98 -1.21; Ni 9.88 0.86 -1.21; Ni -3.93 9.11 -1.21; Ni -0.48 7.05 -1.21; Al 5.34 1.11 0.00; Al 1.90 3.17 0.00; Al 3.25 9.36 0.00; Al 6.70 7.30 0.00; Al -1.56 5.23 0.00; Al 7.98 1.59 -0.06; Al 4.53 3.67 -0.06; Al 5.88 9.85 -0.06; Al -2.38 7.78 -0.06; Al 1.07 5.72 -0.06; Al 0.63 8.89 -0.01; Al 2.72 0.63 0.00; Al 4.08 6.82 0.00; Al 7.53 4.76 -0.01; Al -0.73 2.70 -0.01"}, "layers": [{"copies": 1, "per_nm²": 0.8, "each_further_copy_eV": {"rev-vdW-DF2": 2.1, "r²SCAN+rVV10": 2.57, "optB88-vdW": 1.8, "RPBE": 4.36, "range": "2.56 eV, 95% of their mean size (0.77 eV without RPBE)", "signs": "agree"}, "in_rev-vdW-DF2": {"copies_by_their_bonds": {"C to 1 Al (×2); O to 1 Al; O to 2 Al": 1}, "bonds_to_the_slab_Å": {"C–Al": "2.08 to 2.23", "O–Al": "1.83 to 1.89"}, "mean_bader_charge_e": -2.54, "work_function_eV": 3.47, "largest_move_of_a_slab_atom_Å": 0.31, "structure_Å": "C 6.23 8.84 2.94; C 5.35 8.88 1.69; O 5.46 7.56 1.02; C 3.89 9.05 2.07; C 3.05 7.98 2.44; C 1.90 8.18 3.39; O 3.12 6.79 1.90"}}, {"copies": 2, "per_nm²": 1.7, "each_further_copy_eV": {"rev-vdW-DF2": 2.07, "r²SCAN+rVV10": 2.57, "optB88-vdW": 1.72, "RPBE": 4.55, "range": "2.83 eV, 104% of their mean size (0.85 eV without RPBE)", "signs": "agree"}, "mean_of_all_copies_eV": {"rev-vdW-DF2": 2.09, "r²SCAN+rVV10": 2.57, "optB88-vdW": 1.76, "RPBE": 4.45}, "in_rev-vdW-DF2": {"copies_by_their_bonds": {"C to 1 Al (×2); O to 1 Al; O to 2 Al": 2}, "bonds_to_the_slab_Å": {"C–Al": "2.06 to 2.26", "O–Al": "1.82 to 1.90"}, "to_the_nearest_other_copy_Å": "3.10", "mean_bader_charge_e": -2.55, "work_function_eV": 3.24, "largest_move_of_a_slab_atom_Å": 0.38, "structure_Å": "C 5.17 6.85 2.88; C 4.75 7.67 1.66; O 5.98 8.22 1.04; C 3.88 8.84 2.07; C 4.37 10.11 2.43; C 3.55 11.02 3.29; O 5.45 10.64 1.92; C 0.39 3.03 2.96; C -0.14 3.70 1.70; O 1.05 4.21 0.97; C -0.99 4.90 2.06; C -0.43 6.14 2.44; C -1.18 7.09 3.32; O 0.67 6.62 1.93"}}, {"copies": 3, "per_nm²": 2.5, "each_further_copy_eV": {"rev-vdW-DF2": 2.4, "r²SCAN+rVV10": 2.87, "optB88-vdW": 2.0, "RPBE": 4.96, "range": "2.96 eV, 97% of their mean size (0.87 eV without RPBE)", "signs": "agree"}, "mean_of_all_copies_eV": {"rev-vdW-DF2": 2.19, "r²SCAN+rVV10": 2.67, "optB88-vdW": 1.84, "RPBE": 4.62}, "in_rev-vdW-DF2": {"copies_by_their_bonds": {"C to 1 Al (×2); O to 1 Al; O to 2 Al": 2, "C to 1 Al; O to 2 Al (×2)": 1}, "bonds_to_the_slab_Å": {"C–Al": "2.03 to 2.27", "O–Al": "1.84 to 1.96"}, "to_the_nearest_other_copy_Å": "3.15 to 3.29", "mean_bader_charge_e": -2.59, "work_function_eV": 2.99, "largest_move_of_a_slab_atom_Å": 0.56, "structure_Å": "C -3.54 4.65 3.23; C -2.58 3.90 2.35; O -2.98 2.72 1.93; C -1.30 4.43 2.07; C -0.21 3.48 1.68; C 0.25 2.67 2.89; O 1.00 4.22 1.16; C 6.17 8.83 2.90; C 5.31 8.88 1.65; O 5.43 7.56 0.98; C 3.85 9.07 2.03; C 3.00 8.00 2.39; C 1.84 8.21 3.32; O 3.08 6.81 1.87; C 4.67 2.84 2.65; C 4.36 1.59 1.84; O 2.98 1.76 1.23; C 4.37 0.44 2.78; C 3.75 -0.75 2.65; C 3.80 -1.87 3.63; O 2.96 -1.01 1.54"}}, {"copies": 4, "per_nm²": 3.3, "each_further_copy_eV": {"rev-vdW-DF2": 3.77, "r²SCAN+rVV10": 4.35, "optB88-vdW": 3.38, "RPBE": 6.34, "range": "2.96 eV, 66% of their mean size (0.97 eV without RPBE)", "signs": "agree"}, "mean_of_all_copies_eV": {"rev-vdW-DF2": 2.59, "r²SCAN+rVV10": 3.09, "optB88-vdW": 2.23, "RPBE": 5.05}, "in_rev-vdW-DF2": {"copies_by_their_bonds": {"C to 1 Al (×2); O to 1 Al; O to 2 Al": 3, "O to 1 Al (×2)": 1}, "bonds_to_the_slab_Å": {"C–Al": "2.04 to 2.25", "O–Al": "1.81 to 2.02"}, "to_the_nearest_other_copy_Å": "2.80 to 3.17", "mean_bader_charge_e": -2.18, "work_function_eV": 2.73, "largest_move_of_a_slab_atom_Å": 0.41, "structure_Å": "C 5.94 -0.38 2.91; C 6.75 -0.44 1.62; O 6.60 0.86 0.94; C 8.26 -0.55 1.95; C 8.75 0.63 2.61; C 9.21 0.62 4.04; O 8.74 1.78 2.01; C 3.18 7.21 4.37; C 3.47 6.18 3.31; O 3.69 6.63 2.11; C 3.54 4.85 3.72; C 4.09 3.78 3.01; C 4.20 2.43 3.65; O 4.61 3.92 1.84; C -4.60 5.59 2.86; C -3.70 5.72 1.63; O -3.84 7.09 1.06; C -2.26 5.50 2.04; C -1.40 6.54 2.44; C -0.30 6.32 3.43; O -1.42 7.73 1.90; C 0.38 2.88 3.02; C 0.52 2.02 1.77; O 1.92 2.19 1.32; C 0.32 0.54 2.11; C 1.39 -0.30 2.47; C 1.23 -1.31 3.56; O 2.53 -0.29 1.84"}}, {"copies": 5, "per_nm²": 4.1, "each_further_copy_eV": {"rev-vdW-DF2": 5.88, "r²SCAN+rVV10": 6.29, "optB88-vdW": 5.4, "RPBE": 9.23, "range": "3.83 eV, 57% of their mean size (0.89 eV without RPBE)", "signs": "agree"}, "mean_of_all_copies_eV": {"rev-vdW-DF2": 3.24, "r²SCAN+rVV10": 3.73, "optB88-vdW": 2.86, "RPBE": 5.89}, "in_rev-vdW-DF2": {"copies_by_their_bonds": {"C to 1 Al; O to 2 Al (×2)": 2, "O to 1 Al": 1, "C to 1 Al (×2); O to 1 Al; O to 2 Al": 1, "C to 1 Al; O to 2 Al; O to 3 Al": 1}, "bonds_to_the_slab_Å": {"C–Al": "2.05 to 2.20", "O–Al": "1.80 to 2.11"}, "to_the_nearest_other_copy_Å": "2.63 to 2.98", "mean_bader_charge_e": -2.23, "work_function_eV": 2.96, "largest_move_of_a_slab_atom_Å": 0.71, "structure_Å": "C 7.99 6.15 3.29; C 7.47 4.75 3.27; O 7.27 4.19 2.09; C 7.26 4.14 4.50; C 6.85 2.81 4.86; C 6.78 2.53 6.36; O 6.55 1.90 4.06; C 4.30 3.16 2.42; C 4.05 1.81 1.76; O 2.72 1.83 1.07; C 4.01 0.79 2.83; C 3.50 -0.45 2.73; C 3.53 -1.42 3.86; O 2.96 -0.91 1.55; C 0.72 3.03 2.89; C 0.06 3.61 1.63; O 1.13 4.23 0.85; C -0.97 4.73 1.99; C -0.25 5.70 2.76; C -0.42 5.86 4.25; O 0.71 6.35 2.22; C 6.26 9.25 2.49; C 5.77 8.00 1.76; O 4.78 8.49 0.66; C 5.03 7.22 2.79; C 3.85 6.58 2.70; C 3.15 6.06 3.93; O 3.23 6.40 1.49; C 1.00 9.18 2.48; C 2.03 9.99 1.72; O 1.37 11.21 1.15; C 2.98 10.40 2.78; C 3.69 11.54 2.81; C 4.31 11.97 4.11; O 3.79 12.36 1.72"}}, {"copies": 6, "per_nm²": 5.0, "mean_of_all_copies_eV": {"rev-vdW-DF2": 4.3, "r²SCAN+rVV10": 4.87, "optB88-vdW": 3.94, "RPBE": 7.04}, "in_rev-vdW-DF2": {"copies_by_their_bonds": {"O to 1 Al (×2)": 2, "O to 1 Al": 1, "O to 2 Al (×2)": 1, "C to 1 Al; O to 2 Al (×2)": 1, "C to 1 Al (×2); O to 1 Al; O to 2 Al": 1}, "bonds_to_the_slab_Å": {"C–Al": "2.02 to 2.12", "O–Al": "1.78 to 2.02"}, "to_the_nearest_other_copy_Å": "2.60 to 2.79", "mean_bader_charge_e": -1.69, "work_function_eV": 2.97, "largest_move_of_a_slab_atom_Å": 0.9, "structure_Å": "C 0.53 10.18 3.23; C 0.88 8.75 3.42; O 0.76 8.02 2.33; C 1.33 8.43 4.70; C 1.53 7.29 5.56; C 2.18 7.62 6.90; O 1.17 6.12 5.35; C 7.71 6.11 4.03; C 6.90 6.54 2.86; O 7.21 6.17 1.57; C 5.87 7.43 3.12; C 5.01 8.06 2.25; C 3.84 8.86 2.61; O 5.18 7.92 0.89; C -1.84 8.51 4.55; C -2.69 8.82 3.34; O -2.28 8.45 2.16; C -3.83 9.51 3.70; C -4.92 10.03 3.03; C -5.93 10.66 3.94; O -5.02 10.15 1.73; C 8.63 1.37 4.83; C 9.06 2.25 3.68; O 8.88 1.81 2.47; C 9.62 3.48 4.01; C 9.93 4.51 3.12; C 10.80 5.60 3.58; O 9.47 4.52 1.91; C 0.32 2.72 2.27; C 1.08 3.84 1.64; O 0.21 4.95 1.04; C 1.89 4.43 2.72; C 2.71 5.48 2.65; C 3.55 5.84 3.82; O 2.82 6.17 1.46; C 6.40 3.26 3.28; C 6.10 3.15 1.80; O 6.58 1.86 1.26; C 4.56 3.21 1.67; C 3.77 2.16 2.34; C 3.52 2.15 3.82; O 3.26 1.17 1.70"}}], "denser_layers": "The search stopped once further copies bound over 3.5 eV more weakly than a lone one on PET-MAD. Beyond 4 in the cell further copies bind over 3.5 eV more weakly than a lone one in rev-vdW-DF2, so those rows are forced packings. A real layer may saturate well before that, or take up more by rebuilding the face further.", "whether_the_methods_agree_on_further_copies": {"margin_eV": 0.05, "on_each_member's_sign": {"agree": 5, "disagree": 0}, "on_each_pair's_order": {"agree": 9, "disagree": 1}}, "doubts": ["Some of these results are doubtful; see the notes after them."], "notes_on_the_results": {"doubts": ["With 6 in the cell, atoms of the slab move by up to 0.9 Å, which the listed structures don't show. So those energies include a lifting of atoms or a rebuilding of the face, which wasn't searched for itself. They can lie several eV a cell above the lowest, so no further copy's energy is listed between such a row and the next."]}, "run_times": ["a search for a fragment's layers with the learned potential PET-MAD (188 atoms): 7,078 s on 16 vCPUs (Intel Xeon).", "anneals by molecular dynamics, and relaxations with a learned potential, and not DFT, 6 runs (104 to 174 atoms): 83 to 139 s each on one shared H100.", "relaxations with a learned potential, and not DFT, 6 runs (104 to 174 atoms): 2 to 4 s each on one shared H100.", "rev-vdW-DF2 relaxation of a slab in our DFT code, 24 runs (90 to 174 atoms): 31 to 947 s each on 16 vCPUs (AMD EPYC, Intel Xeon).", "rev-vdW-DF2 single point on a slab in our DFT code, with a search for lower electronic states, 8 runs (90 to 174 atoms): 62 to 866 s each on 16 vCPUs (AMD EPYC, Intel Xeon).", "r²SCAN+rVV10 single point on a slab in our DFT code, with a search for lower electronic states, 7 runs (90 to 174 atoms): 178 to 293 s each on 16 vCPUs (AMD EPYC, Intel Xeon).", "optB88-vdW single point on a slab in our DFT code, with a search for lower electronic states, 7 runs (90 to 174 atoms): 63 to 135 s each on 16 vCPUs (AMD EPYC, Intel Xeon).", "RPBE single point on a slab in our DFT code, with a search for lower electronic states, 7 runs (90 to 174 atoms): 36 to 173 s each on 16 vCPUs (AMD EPYC, Intel Xeon)."]}